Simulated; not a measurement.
{"formula": "GaAl2Te3", "space_group": "C2/m", "property": "Seebeck coefficient against doping and temperature", "of": {"carriers": "electrons"}, "method": {"name": "Boltzmann equation at a constant relaxation time, on r²SCAN's bands with spin–orbit coupling and without rVV10", "program": "The DFT code and BoltzTraP2 26.3.1", "known_error": "In our only tests with gaps over 1 eV in r²SCAN, on three oxides and TiCoSb, whose gaps reach 2.2 eV, it fell short of all 14 measured coefficients, typically by a third. Our checks add no k-points between the lines that a note describes, so a value can occasionally be off by several times what they show, above all where many bands cross near an edge, as in a supercell."}, "notes": ["Each mass is that of one parabolic band with as many electrons and the same conductivity or Seebeck coefficient.", "The values without an axis are for grains of all orientations side by side. In so low a symmetry the axes are the conductivity's principal ones, which are found anew at each doping and temperature.", "While one sign of carrier conducts, the coefficient depends on how the relaxation time changes with energy, and not on its length. The second set of values has scattering in proportion to the density of states, which in doped crystals missed measurements by more, nearly always falling short, and sometimes had the wrong sign.", "Doping only moves the Fermi level in the static crystal's bands, which is crude at 10²¹ per cm³. Phonon drag and polarons are left out, and whether the crystal can be so doped or so heated isn't calculated.", "The remaining notes are on the crystal's structure and ground state.", "The gap in r²SCAN+rVV10 is typically 20 to 30% too narrow, by our tests."], "structure": {"cell": {"a": 17.849, "b": 4.083, "c": 10.626, "beta": 105.17}, "sites": [["Ga", "4i", 0.2403, 0, 0.3103], ["Al", "4i", 0.1356, 0, 0.4232], ["Al", "4i", 0.4342, 0, 0.9159], ["Te", "4i", 0.1576, 0, 0.0587], ["Te", "4i", 0.1606, 0, 0.6785], ["Te", "4i", 0.4577, 0, 0.6734]], "relaxed_in": "r²SCAN+rVV10", "starting_structure": "a calculated one from the Open Quantum Materials Database"}, "values": {"net_doping_per_cm3": [1e+18, 1e+19, 1e+20, 1e+21], "seebeck_coefficient_microvolt_per_K": {"300 K": [-537, -340, -158, -55], "600 K": [-641, -443, -252, -97], "900 K": [-699, -501, -306, -130]}, "seebeck_coefficient_with_scattering_by_density_of_states_microvolt_per_K": {"300 K": [-493, -297, -113, -32], "600 K": [-576, -378, -186, -56], "900 K": [-632, -434, -240, -83]}, "seebeck_coefficient_by_axis_microvolt_per_K": {"best conducting": {"300 K": [-538, -341, -157, -47], "600 K": [-634, -436, -244, -86], "900 K": [-687, -489, -294, -116]}, "second": {"300 K": [-532, -335, -153, -61], "600 K": [-639, -442, -252, -102], "900 K": [-700, -503, -308, -132]}, "third": {"300 K": [-542, -345, -169, -62], "600 K": [-660, -462, -272, -112], "900 K": [-723, -525, -330, -153]}}, "conductivity_over_relaxation_time_1e18_per_ohm_m_s": {"300 K": [0.064, 0.64, 6.0, 48], "600 K": [0.056, 0.56, 5.4, 45], "900 K": [0.05, 0.49, 4.8, 42]}, "conductivity_over_relaxation_time_by_axis_1e18_per_ohm_m_s": {"best conducting": {"300 K": [0.1, 1.0, 9.7, 71], "600 K": [0.087, 0.87, 8.4, 65], "900 K": [0.074, 0.74, 7.2, 58]}, "second": {"300 K": [0.055, 0.54, 5.0, 40], "600 K": [0.046, 0.46, 4.4, 38], "900 K": [0.041, 0.41, 4.0, 35]}, "third": {"300 K": [0.035, 0.35, 3.3, 34], "600 K": [0.034, 0.34, 3.4, 33], "900 K": [0.033, 0.33, 3.3, 32]}}, "undoped_seebeck_coefficient_microvolt_per_K": {"900 K": -228}, "undoped_seebeck_coefficient_with_scattering_by_density_of_states_microvolt_per_K": {"900 K": 60}, "undoped_seebeck_coefficient_by_axis_microvolt_per_K": {"best conducting": {"900 K": -114}, "second": {"900 K": -499}, "third": {"900 K": -80}}, "undoped_conductivity_over_relaxation_time_1e18_per_ohm_m_s": {"900 K": 0.0006}, "undoped_conductivity_over_relaxation_time_by_axis_1e18_per_ohm_m_s": {"best conducting": {"900 K": 0.00077}, "second": {"900 K": 0.00058}, "third": {"900 K": 0.00046}}, "undoped_carriers_of_each_sign_per_cm3": {"900 K": 7200000000000000.0}, "fermi_level_above_the_conduction_band_bottom_eV": {"300 K": [-0.1, -0.04, 0.04, 0.2], "600 K": [-0.26, -0.14, -0.01, 0.19], "900 K": [-0.44, -0.26, -0.07, 0.16]}, "conductivity_mass_in_electron_masses": {"300 K": [0.44, 0.44, 0.47, 0.58], "600 K": [0.5, 0.51, 0.52, 0.62], "900 K": [0.57, 0.57, 0.58, 0.67]}, "seebeck_mass_in_electron_masses": {"300 K": [1.4, 1.4, 1.4, 1.8], "600 K": [1.6, 1.6, 1.6, 1.7], "900 K": [1.6, 1.6, 1.7, 1.7]}, "highest_power_factor_over_relaxation_time_1e10_W_per_m_K2_s": {"300 K": 18, "600 K": 48, "900 K": 74}, "doping_at_that_power_factor_per_cm3": {"300 K": 5e+20, "600 K": 5e+20, "900 K": 7e+20}, "seebeck_coefficient_at_that_power_factor_microvolt_per_K": {"300 K": -81, "600 K": -139, "900 K": -160}, "with_a_coefficient_of_at_least_100_microvolt_per_K": {"highest_power_factor_over_relaxation_time_1e10_W_per_m_K2_s": {"300 K": 17}, "doping_at_that_power_factor_per_cm3": {"300 K": 3e+20}, "seebeck_coefficient_at_that_power_factor_microvolt_per_K": {"300 K": -101}}, "gap_of_these_bands_eV": 1.61}, "ground_state": {"method": "r²SCAN+rVV10", "program": "dft", "energy_above_hull_meV_per_atom": 0, "magnetic_order": "none"}, "notes_on_the_results": {"notes": ["The bands have a gap of 1.61 eV, against a gap of 1.66 eV without spin–orbit coupling.", "Within 0.3 eV of their bottom, the conduction bands have minima at a point near k = (0.23, 0.42, −0.5) (4 valleys), at a point near k = (0, 0.31, 0.5) (2 valleys, 0.01 eV higher), at a point near k = (1.02, 0, −0.39) (2 valleys, 0.09 eV higher), at the zone-boundary point k = (0.5, 0.5, 0) (2 valleys, 0.16 eV higher) and further off at other points. Here k is in the reciprocal axes of the conventional cell. Valleys with a barrier of under 15 meV between them count as one. Where two bands cross, the interpolation can make the crossing look like a valley.", "The sums count the calculated bands' states within 1.2 eV of the band edges, with BoltzTraP2's limit on the Fermi function's argument (fd._FD_XMAX) set to 60. For the second set, our script finds the mean squared velocity at each energy in bins of 0.005 meV, on up to eight randomly shifted k-meshes.", "BoltzTraP2 interpolated the bands from 1,582 k-points that symmetry leaves distinct, and misses further points near the edges by about 1 meV. The crystal's lattice planes lie up to 10.3 Å apart, so each k-point near a band edge was put on a line of 12 across the zone, at right angles to those planes. As a check, the sums were repeated with lines of half as many, and with a Fourier series that is smoother from one line to the next, each time with other random shifts. That changes the given tables of Seebeck coefficients and conductivities by 2% or less, with a coefficient's size taken as at least 86 μV/K and at most 500.", "The undoped values hang on the gap, and the coefficient above all on the assumption that electrons and holes have the same relaxation time. At 900 K the two sets disagree even in its sign, so the bands alone don't settle it. At 900 K they hold only for a perfect crystal, since a real one's defects can outnumber so few carriers. At 300 and 600 K so few carriers cross the gap that they aren't given.", "The highest power factor is sought among the dopings of 10¹⁷ to 10²¹ per cm³ that give the coefficient the carriers' own sign, and leave the Fermi level within 0.5 eV of the gap. At 300 K its coefficient is under 100 μV/K in size, so the carriers' own conduction of heat would leave a poor thermoelectric."]}, "run_times": {"this_property": ["r²SCAN single point, 2 runs (12 atoms): 12 s (36 k-points) and 23 s (120 k-points) on 4 vCPUs (AMD EPYC).", "r²SCAN single point with band energies, 2 runs (12 atoms, 36 k-points): 9 s (bands at 63 k-points) and 11 s (bands at 62 k-points) on 16 vCPUs (AMD EPYC).", "r²SCAN single point with band energies, 2 runs (12 atoms, 36 k-points): 14 s (bands at 11 k-points) and 17 s (bands at 22 k-points) on 4 vCPUs (AMD EPYC).", "r²SCAN+SOC single point with band energies, 4 runs (12 atoms, 36 k-points): from 19 s (bands at 36 k-points) to 2.0 min (bands at 260 k-points) on 16 vCPUs (AMD EPYC), summing to 3.8 min.", "r²SCAN+SOC single point with band energies, 5 runs (12 atoms, 36 k-points, bands at 217 k-points): 69 s to 3.2 min each on 16 vCPUs (Intel Xeon), summing to 9.2 min.", "BoltzTraP2, band interpolation and Boltzmann transport, 3 runs (12 atoms, 11 bands): from 47 s to 1.8 min (both of those: 1,582 irreducible k-points) on 4 vCPUs (AMD EPYC), summing to 4.2 min.", "BoltzTraP2, band interpolation and search for valleys (12 atoms, 11 bands, 503 irreducible k-points): 13 s on 4 vCPUs (AMD EPYC).", "Together these used 3.9 vCPU-hours."]}}